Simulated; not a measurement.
{"formula": "Ca2NiPt3Ga4", "space_group": "P-4m2", "property": "plasma frequency and Fermi velocity", "method": {"name": "r²SCAN", "program": "The DFT code and BoltzTraP2 26.3.1", "known_error": "In our tests on 28 metals, its plasma frequencies missed the measured ones by 13% in the median and were mostly too high, most of all in the magnets Fe and FeSn, at 1.7 and 2.6 times the measured."}, "notes": ["BoltzTraP2 interpolated the bands from 276 irreducible k-points. The sums over the Fermi surface are at 300 K, without spin–orbit coupling. The plasma frequency is Drude's, unscreened. All electrons are taken to have one mean free path λ, which isn't calculated. Correlations that make electrons heavier are left out.", "These are the figures of the magnetic order that is given, and can change much with that order."], "caution": "The crystal's structure or ground state is in some doubt; see the notes after the results.", "values": {"plasma_frequency_eV": 4.23, "rms_fermi_velocity_1e5_m_per_s": 5.27, "resistivity_times_mean_free_path_1e-16_ohm_m2": 15.5, "lowest_plasma_frequency_eV": 3.47, "highest_plasma_frequency_eV": 4.56, "resistivity_times_mean_free_path_along_best_axis_1e-16_ohm_m2": 12.7, "resistivity_times_mean_free_path_along_worst_axis_1e-16_ohm_m2": 27.6, "spin_polarisation_of_current_percent": 10}, "structure": {"cell": {"a": 4.159, "c": 10.528}, "sites": [["Ca", "2g", 0, 0.5, 0.2447], ["Ni", "1a", 0, 0, 0], ["Pt", "1b", 0.5, 0.5, 0], ["Pt", "2g", 0, 0.5, 0.6384], ["Ga", "1c", 0.5, 0.5, 0.5], ["Ga", "1d", 0, 0, 0.5], ["Ga", "2g", 0, 0.5, 0.8752]], "relaxed_in": "r²SCAN", "starting_structure": "a calculated one from the Alexandria database"}, "ground_state": {"method": "r²SCAN", "program": "dft", "energy_above_hull_meV_per_atom": 17, "magnetic_order": "ferromagnetic", "kind_of_order_is_decided_in_this_method": false}, "notes_on_the_results": {"notes": ["The plasma frequency is 4.56 eV in the ab plane and 3.47 along c, with a root mean square of 4.23.", "The resistivity times λ is 12.7 × 10⁻¹⁶ Ω m² in the ab plane and 27.6 along c, with a harmonic mean of 15.5.", "The mean plasma frequency is 3.14 eV for the majority spin and 2.83 eV for the minority spin, which add in squares. In these sums the two spins have 0.25 and 0.20 states per eV and atom, with root-mean-square velocities of 5.28 and 5.25 × 10⁵ m/s. With one relaxation time, the current's spin polarisation is 10%, in favour of the majority spin.", "The remaining notes are on the crystal's structure and ground state.", "The magnetic order is undecided, since the lowest states are too close to rank with confidence. DFT often gives a metal weak moments that the real one lacks, so this one's may not be real."]}, "run_times": {"this_property": ["r²SCAN single point with band energies, 5 runs (10 atoms, 576 k-points, spin-polarised): from 26 s (bands at 50 k-points) to 70 s (bands at 320 k-points) on 16 vCPUs (AMD EPYC), summing to 4.1 min.", "BoltzTraP2, band interpolation and Boltzmann transport, 3 runs (10 atoms, 21 bands): from 10 s (50 irreducible k-points) to 13 s (276 irreducible k-points) on 4 vCPUs (AMD EPYC), summing to 33 s.", "Together these used 68 vCPU-minutes."]}}